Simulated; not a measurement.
{"formula": "YScSi4CN6", "space_group": "P6_3mc", "property": "orbital make-up of the electronic states", "method": {"name": "r²SCAN, with Löwdin's projections of the states", "program": "our DFT code", "known_error": "In our tests on 61 crystals, our DFT code and VASP agreed within 0.05 eV on a centre and 1 point on a share nine times in ten, but another choice of orbitals often changes a share by 10 to 60% of itself, and typically moves a centre by 0.1 eV, or by 0.3 for an early metal's d and 0.7 for a metal's p."}, "notes": ["Our DFT code projects the states on free atoms' orbitals, made orthogonal by Löwdin's method, and our own script averages over energy, so counts and shares are approximate.", "A shell's centre is the mean energy of the middle 80% of its filled states, over all its element's atoms, and its marks are the means around their 10% and 90% points. Its count includes its share of the bonds, so a formally empty shell has one too.", "What a shell has below the lowest energy that is counted, as in the 2s bands of N, O and F, is left out, so its count can be short.", "Energies are from the valence-band top, and states are counted down to −12 eV. A shell may have gaps between its marks, so its centre is a mean and needn't be a level. Weight in a distant band can pull a mark far out, and the centre too.", "The shares of the highest filled and the lowest empty state are means over any states that are degenerate with them. Those within 0.3 eV can differ, since a flatter band nearby can outweigh that state.", "The rest of the states lies in shells that aren't named, such as most elements' outer s, or in no orbital, as between the atoms. Most metals' empty p shells aren't projected on, so their neighbours' counts and shares take in part of that weight.", "The d shells of Y and Sc are wide enough to take in part of the neighbours' states, so their weight in the filled states can be too high.", "The remaining notes are on the crystal's structure and ground state.", "The gap in r²SCAN is typically 20 to 30% too narrow, by our tests."], "values": {"filled_shells": {"Y 4d": {"electrons_per_atom": 1.2, "centre_eV": -2.54, "lower_mark_eV": -5.4, "upper_mark_eV": -0.8}, "Sc 3d": {"electrons_per_atom": 1.3, "centre_eV": -2.83, "lower_mark_eV": -5.7, "upper_mark_eV": -1.0}, "Si 3p": {"electrons_per_atom": 1.2, "centre_eV": -4.45, "lower_mark_eV": -7.1, "upper_mark_eV": -2.1}, "C 2p": {"electrons_per_atom": 3.9, "centre_eV": -3.34, "lower_mark_eV": -7.3, "upper_mark_eV": -1.2}, "N 2p": {"electrons_per_atom": 4.4, "centre_eV": -3.02, "lower_mark_eV": -6.3, "upper_mark_eV": -0.9}}, "shares_within_0.3_eV_of_the_valence_band_top_percent": {"N 2p": 88, "Y 4d": 4, "Sc 3d": 3, "C 2p": 2, "Si 3p": 1, "the rest": 2}, "shares_within_0.3_eV_of_the_conduction_band_bottom_percent": {"Y 4d": 61, "Sc 3d": 13, "Si 3p": 11, "N 2p": 3, "the rest": 12}, "shares_of_the_highest_filled_state_percent": {"N 2p": 97, "the rest": 2}, "shares_of_the_lowest_empty_state_percent": {"Y 4d": 60, "Si 3p": 15, "Sc 3d": 7, "N 2p": 2, "the rest": 15}}, "structure": {"cell": {"a": 5.858, "c": 9.842}, "sites": [["Y", "2b", "1/3", "2/3", 0], ["Sc", "2b", "1/3", "2/3", 0.3353], ["Si", "2a", 0, 0, 0.3983], ["Si", "6c", 0.1692, 0.8308, 0.6388], ["C", "2a", 0, 0, 0.2106], ["N", "6c", 0.1587, 0.8413, 0.4619], ["N", "6c", 0.4979, 0.5021, 0.6849]], "relaxed_in": "r²SCAN", "starting_structure": "a calculated one from the Open Quantum Materials Database"}, "ground_state": {"method": "r²SCAN", "program": "our DFT code", "energy_above_hull_meV_per_atom": 36, "magnetic_order": "none"}, "run_times": {"this_property": ["Our DFT code, r²SCAN single point with density of states (26 atoms, 75 k-points, 726-point k-mesh for the density of states): 33 s on 16 vCPUs (AMD EPYC)."]}}